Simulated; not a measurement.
{"step": "MoO(NH2)Cl* → MoO(NH)Cl* + H*", "face": "β-Mo₂N(001)", "about": "Part of a network of reactions for the thermal atomic layer deposition of Mo2N on itself. The slab was cut from the crystal at rev-vdW-DF2's lattice (a = 4.244, c = 7.987 Å), and is 10.3 Å thick, with its lowest 67% of atoms held and Mo and N outermost. In rev-vdW-DF2 it had the lowest surface energy of 12 endings with the film's own formula, of 8 low-index faces that aren't polar, each in its smallest cell. In rev-vdW-DF2's tests of this slab with Cl, CO and an adatom, a finer k-mesh than the energies' moved an energy of adsorption by up to 0.03 eV (1.3%), a wider cell (where the site was the same) by 0.01 eV (0.4%), and more held layers by 0.01 eV (0.6%), where the percentages are of those energies' mean size. In rev-vdW-DF2 3.5% of the bulk crystal's phonon modes are imaginary, down to 125i cm⁻¹, so it may distort, though this slab didn't. By that functional's static energies this ending would take up more N wherever the film is stable, so a lone fragment here binds to a face that would probably be partly covered. Vibrations are taken on a rigid slab, so by the reduced mass the stretch of a bond to one of its N, other than H's, can be a quarter or more too low. The film is taken to be this form of the crystal, though it may grow in another, or be amorphous.", "method": "Plane-wave PAW DFT in our DFT code. rev-vdW-DF2 made the structures and vibrations, from starts that learned potentials proposed, and r²SCAN+rVV10, optB88-vdW and RPBE are single points on those structures. optB88-vdW is close kin to rev-vdW-DF2, so their agreement shows little, and RPBE has no dispersion, so it binds large fragments too weakly. A star marks what is adsorbed. Each fragment is alone in its cell on a clean face, where a film that grows is crowded and rough. Energies are electronic, with no zero-point energy unless they say so. The slab is Mo72N36, with its lowest 72 atoms held, in a cell of 1.08 nm² by 25 Å, with a dipole correction. Its k-mesh is 2×2 shifted for structures and 3×3 shifted for energies, which are extrapolated from a Gaussian smearing of 0.2 eV. Each energy had a search for lower electronic states. rev-vdW-DF2's also tested for a magnet, and the other methods have spin only where it found one. Wavenumbers are with the slab held still, so by the reduced mass the stretch of a bond to one of its atoms is too low, by up to about half where that atom is much the lighter. Reactants and products are each at their lowest found, and apart, from runs that aren't among those timed here. Atoms count as bonded within 1.22 times the sum of their covalent radii plus 0.1 Å, and hollows of different stacking aren't told apart.", "search": "The learned potential PET-MAD began 18 scans and 40 guesses with the bonds half made, and refined the lowest, which it also tried at 24 other places. Another learned potential climbed from 32 copies of the lowest tops. DFT tried 3 of the lowest paths, and a lower one may exist. Moves between sites and conformers are taken to be faster than the step. One calculator jumped between all these structures, which is the likely cause of any warning on its trajectory's energy.", "known_errors": ["Against 15 barriers of small molecules on Ru, Rh, Ir and NiAl, derived from measurements (three are those of functionals that match molecular beams, one of them RPBE), the mean absolute error was 0.41 eV (46% of the mean size) in rev-vdW-DF2, 0.50 (55%) in r²SCAN+rVV10, 0.35 (39%) in optB88-vdW and 0.16 (18%) in RPBE. On average rev-vdW-DF2 put the 7 from the gas 0.56 eV (77%) too low, the 5 splittings on the surface 0.29 eV (31%) too low and the 3 recombinations 0.28 eV (22%) too high. In rev-vdW-DF2, 29 differences between them of over 0.2 eV (0.87 on average) were 58% off, and 86% had the right sign. So rev-vdW-DF2 missed our pass mark (0.2 eV and 25%, with differences under 50% off and 85% right in sign). RPBE met it. Trends between faces are barely tested. No measured case had a halogen, a precursor or a large ligand, or was on Mo or a silicide.", "In all 26 whole reactions that were checked against tabulated enthalpies (of metal halides, carbonyls and RuO₄), all four methods put the way from the gaseous precursor to the film too far uphill, by a mean 1.6 to 1.9 eV a molecule (47% to 57% of the mean size). Their spread doesn't show this error, and how it's shared among the steps is unknown.", "A random 162 steps were searched again on PET-MAD alone, about three times as hard and from another seed. In rev-vdW-DF2 its top was over 0.1 eV lower (about 14% of a typical barrier) in 24, and that much higher in 11. Only 10 of the lower ones were converged saddles that lead to the products, and those were at most 0.5 eV lower.", "As a test of the program alone, VASP made r²SCAN+rVV10 single points on the same structures for 1099 steps of smaller fragments without spin. Its barriers differed from our DFT code's by a mean 0.004 eV (0.6% of their mean size), and by at most 0.03."], "outcome": "The top is a saddle that was converged on DFT's forces, with a negative curvature along its mode. DFT relaxations from its two sides gave the structures before and after it. Those could stop at 0.05 eV/Å, so either may be a shelf and no true minimum.", "top_above_the_reactants_eV": {"rev-vdW-DF2": 1.38, "r²SCAN+rVV10": 1.58, "optB88-vdW": 1.4, "RPBE": 1.38, "range": "0.20 eV, 14% of their mean size (0.20 eV without RPBE)"}, "reaction_energy_eV": {"rev-vdW-DF2": 0.2, "r²SCAN+rVV10": 0.34, "optB88-vdW": 0.22, "RPBE": 0.2, "range": "0.14 eV, 58% of their mean size (0.14 eV without RPBE)", "signs": "agree"}, "rates": {"about": "By transition-state theory, at kT/h over the highest in free energy of the top and the two sides, with no tunnelling, diffusion or count of equivalent paths. Where two fragments meet, a constant is per site, and is to be multiplied by both coverages. The adsorbate's atoms vibrate harmonically on a rigid slab, with imaginary modes and those under 50 cm⁻¹ raised to that, which understates the entropy of what is loosely bound.", "°C": [200, 300, 400], "forward": {"rev-vdW-DF2_zero_point_change_to_the_top_eV": -0.21, "rev-vdW-DF2_prefactor_over_the_top_at_300_°C_per_s": "1.0e+13", "log10_rate_constant_per_s": {"rev-vdW-DF2": [0.5, 2.7, 4.3], "r²SCAN+rVV10": [-1.6, 1.0, 2.8], "optB88-vdW": [0.2, 2.5, 4.1], "RPBE": [0.5, 2.8, 4.3], "range": [2.1, 1.8, 1.5], "range_without_RPBE": [2.1, 1.7, 1.5]}}, "backward": {"rev-vdW-DF2_zero_point_change_to_the_top_eV": 0.0, "rev-vdW-DF2_prefactor_over_the_top_at_300_°C_per_s": "1.0e+13", "log10_rate_constant_per_s": {"rev-vdW-DF2": [0.4, 2.6, 4.2], "r²SCAN+rVV10": [-0.2, 2.2, 3.8], "optB88-vdW": [0.4, 2.6, 4.2], "RPBE": [0.5, 2.7, 4.2], "range": [0.7, 0.5, 0.4], "range_without_RPBE": [0.6, 0.4, 0.4]}}}, "in_rev-vdW-DF2": {"apart": {"MoO(NH2)Cl*": "Mo to 4 Mo; Cl to 1 Mo; N to 1 Mo; O to 1 Mo", "MoO(NH)Cl*": "Mo to 4 Mo; Cl to 1 Mo; N to 1 Mo; O to 1 Mo", "H*": "H to 4 Mo"}, "along_the_path": {"before": {"eV_against_the_top_on_the_structures_mesh": -1.21, "parting_N3–H4_Å": 1.02, "bonded": "Mo to 4 Mo; Cl to 1 Mo; N to 1 Mo; O to 1 Mo"}, "top": {"eV_against_the_top_on_the_structures_mesh": 0.0, "parting_N3–H4_Å": 1.4, "bonded": "Mo to 4 Mo; Cl to 1 Mo; N to 1 Mo; H to 1 Mo; O to 1 Mo"}, "after": {"eV_against_the_top_on_the_structures_mesh": -1.12, "parting_N3–H4_Å": 2.8, "bonded": "Mo to 4 Mo; Cl to 1 Mo; N to 1 Mo; H to 4 Mo; O to 1 Mo"}}, "at_the_top": {"bonds_to_the_slab_Å": {"Mo1–Mo(s)": [2.73, 2.77, 2.9, 3.12], "Cl2–Mo(s)": [2.55], "N3–Mo(s)": [2.09], "H4–Mo(s)": [1.94], "O6–Mo(s)": [2.06]}, "own_bonds_Å": {"Mo1–Cl2": 2.42, "Mo1–N3": 1.93, "N3–H5": 1.03, "Mo1–O6": 1.81}, "bader_charge_e": -1.03, "bader_charges_e": {"Mo1": 1.25, "Cl2": -0.6, "N3": -1.08, "H4": 0.01, "H5": 0.37, "O6": -0.97}, "work_function_eV": {"clean": 4.15, "with_it": 4.17}, "d_band_centre_of_the_bonded_atoms_when_clean_eV": -0.3, "largest_move_of_a_slab_atom_Å": 0.18, "wavenumbers_cm-1": "1280i 82 86 108 181 183 203 268 310 385 420 533 619 662 730 948 1252 3324", "structure_Å": "Mo1 0.00 0.00 1.75; Cl2 1.98 -1.26 2.34; N3 -1.30 -1.42 1.81; H4 -1.64 -2.59 1.14; H5 -2.15 -1.30 2.38; O6 -0.93 1.55 1.90; Mo(s) 1.72 1.60 -0.30; Mo(s) -1.25 -1.33 -0.28; Mo(s) -1.15 1.65 -0.15; Mo(s) 1.76 -1.23 -0.20"}}, "run_times": ["a search for a fragment's poses with the learned potential PET-MAD (114 atoms): 842 s on 16 vCPUs (AMD EPYC).", "a search for a step's saddles with the learned potential PET-MAD (114 atoms): 950 s on 16 vCPUs (AMD EPYC).", "rev-vdW-DF2 search for a saddle and its ends in our DFT code, with the learned potential PET-MAD choosing the steps, 2 runs (114 atoms): 724 to 1,070 s each on 16 vCPUs (Intel Xeon).", "rev-vdW-DF2 relaxation of a slab in our DFT code (108 atoms): 56 s on 16 vCPUs (AMD EPYC).", "rev-vdW-DF2 single point on a slab in our DFT code, with a search for lower electronic states, 3 runs (108 to 114 atoms): 35 to 1,927 s each on 16 vCPUs (AMD EPYC, Intel Xeon).", "r²SCAN+rVV10 single point on a slab in our DFT code, with a search for lower electronic states, 2 runs (108 to 114 atoms): 332 to 439 s each on 16 vCPUs (Intel Xeon).", "optB88-vdW single point on a slab in our DFT code, with a search for lower electronic states, 2 runs (108 to 114 atoms): 100 to 247 s each on 16 vCPUs (Intel Xeon).", "RPBE single point on a slab in our DFT code, with a search for lower electronic states, 2 runs (108 to 114 atoms): 180 to 207 s each on 16 vCPUs (Intel Xeon).", "searches for saddles and their ends with a learned potential, and not DFT (114 atoms): 15 s on one shared H100.", "rev-vdW-DF2 force constants of an adsorbate by finite differences in our DFT code (114 atoms): 616 s on 16 vCPUs (AMD EPYC)."]}